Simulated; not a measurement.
{"formula": "SrAgAuZn2", "space_group": "Imm2", "property": "Bader charges", "method": {"name": "r²SCAN, with Bader's analysis of the density", "program": "our DFT code", "known_error": "In our tests on over 100 crystals, our DFT code's and VASP's mean charges of an element differed by 0.01 e in the median, and by about 0.3 e at most, in perchlorates, where our DFT code's match a calculation with all the electrons."}, "notes": ["Sites are numbered by element in the order of the structure's list, and are given only where an element's atoms differ by 0.05 e or more.", "A Bader charge is not an oxidation state: in a salt it's usually smaller, and in an alloy it also counts how the atoms share the space.", "Our own script averages the atoms' charges, and gives any maximum of the density on a bond between two like atoms of a non-metal or metalloid to those atoms.", "Electrons between the atoms, as in an electride, count as an atom's unless the density has a maximum there.", "The values leave out spin–orbit coupling."], "values": {"mean_charges_e": {"Sr": 1.43, "Ag": -0.34, "Au": -1.04, "Zn": -0.02}, "charges_of_unlike_sites_e": {"Zn1": -0.1, "Zn2": 0.05}, "mean_basin_volumes_Å3": {"Sr": 19.2, "Ag": 22.6, "Au": 28.2, "Zn": 18.5}}, "structure": {"cell": {"a": 4.278, "b": 4.381, "c": 11.424}, "sites": [["Sr", "2a", 0, 0, 0], ["Ag", "2b", 0, 0.5, 0.2468], ["Au", "2a", 0, 0, 0.3973], ["Zn", "2a", 0, 0, 0.6217], ["Zn", "2b", 0, 0.5, 0.7513]], "relaxed_in": "r²SCAN", "starting_structure": "a calculated one from the Alexandria database"}, "ground_state": {"method": "r²SCAN", "program": "our DFT code", "energy_above_hull_meV_per_atom": 48, "magnetic_order": "none"}, "run_times": {"this_property": ["Our DFT code, r²SCAN single point with Bader charges (5 atoms, 864 k-points): 36 s on 4 vCPUs (Intel Xeon)."]}}